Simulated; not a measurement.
{"title": "On MgCl₂(10-14), one Mg atom takes 1 NMe₃", "sort": "ligand addition", "process": "A model of a step in thermal atomic layer etching. Materials and reagents are varied systematically, so this pair needn't be a known or workable etch.", "surface": "MgCl₂(10-14). The reacting atom is one of the top Mg atoms, chosen for its low coordination. It starts with 5 Cl as neighbours, of which no Cl is terminal.", "notation": "Each energy is that of its equation's right side less the left, so it's negative where energy is released. What isn't in square brackets is a gas. NMe₃ is trimethylamine.", "series": [{"series": "On chlorides, heavier halides and chlorinated surfaces, a metal atom takes 1 NMe₃", "what_changes": "the surface", "here": "MgCl₂(10-14)"}, {"series": "On the (10-14) face of a dichloride of the CdCl₂ type, a metal atom takes 1 NMe₃", "what_changes": "the compound", "here": "MgCl₂"}, {"series": "On MgCl₂(10-14), one Mg atom takes 1 of a neutral base", "what_changes": "the ligand", "here": "NMe₃"}, {"series": "On MgCl₂(10-14), one Mg atom takes one NMe₃ after another", "what_changes": "their number", "here": 1}], "method": {"slab": "The slab was cut from the crystal, at r²SCAN+rVV10's lattice, as a stoichiometric and nonpolar one whose ending the learned potential PET-MAD chose. Both its sides were relaxed in r²SCAN+rVV10 before its lowest atoms were held. For this record DFT relaxed all but the 18 held atoms of the slab's 72 (Mg₂₄Cl₄₈), in a periodic cell of 13.03 by 13.03 Å at 113° (1.56 nm²) that is 27.5 Å high.", "dft": "Plane-wave PAW DFT in our DFT code, with a cutoff of 570 eV (around which the plane waves fade out), the Γ point alone, Gaussian smearing of 0.02 eV and a dipole correction. Each gas is one molecule in a box, at the same cutoff. Structures were converged on r²SCAN+rVV10's own forces, to 0.03 eV/Å unless a doubt says otherwise, by our optimiser, in which a learned potential only chooses the next point. Each energy is then a single point with a search for lower electronic states, magnetic ones included. The values in HSE06-D3(BJ), rev-vdW-DF2, RPBE and ωB97M-V are such single points on r²SCAN+rVV10's structures, and not those methods' own minima or saddles. RPBE has no dispersion term, so can put a state that dispersion binds, as it does a large adsorbed molecule, far too high.", "search": "Each changed surface was searched with the potential PET-MAD-S 1.6, learned from r²SCAN without spin, with D3(BJ) added, in 144 to 480 relaxations from random starts, short hot dynamics, ligands placed anew and hops of anions. Only forms in which every ligand is whole and bonded to the reacting atom, and no other metal atom has moved by over 1.6 Å, were counted. Those counts include a deeper search, from new starts and with more moves of anions, for the surface without its Mg atom and 2 Cl. The vacancy was also searched without the limit on moves, which gained 0.1 eV at most. Molecules' shapes and spins were searched with the learned potential OrbMol-v2. DFT relaxed the lowest one or few of each, and its own lowest is given. A lower form may exist.", "crystal": "The bulk crystal is MgCl₂ in the space group R-3m, relaxed in r²SCAN+rVV10, with a 7×7×7 mesh of k-points."}, "known_errors": ["This sort of step hasn't been checked against measurements on surfaces.", "A search with twice the effort and another seed led DFT to a form of one of the changed surfaces over 0.1 eV lower in 11 of 46 repeated cases (by up to 1.33 eV). Those repeats were made without any deeper search. On halides, slabs with 1.5 to 2.1 times the atoms changed 12 cases' energies by 0.076 eV on average (2.1% of their mean size), and by at most 0.22. VASP, on the same structures and where it found the same total moments, changed 26 cases' energies by 0.035 eV on average (1.3% of their mean size), and by at most 0.18. A finer k-mesh changed 24 cases' energies by 0.007 eV on average (0.2% of their mean size), and by at most 0.08.", "With two or more ligands on the atom, one search alone can miss a far lower form. ", "Molecules and crystals passed our check of the changes between like cases, against measured or tabulated enthalpies, which include the vibrations that these energies lack. r²SCAN+rVV10's mean errors, with their shares of the enthalpies' mean size, were 0.17 eV (5%) for 19 sublimations of halides, 0.10 eV (9%) for 13 gaseous dimers and adducts, 0.31 eV (33%) for 9 gas reactions that each exchange two to four F for Cl (half of it from InF₃ alone) and 0.33 eV (35%) for 4 reactions that form gaseous acetylacetonates. In the first two groups its values mostly lie above the enthalpies. On r²SCAN+rVV10's structures the four shares were 4, 8, 50 and 52% in HSE06-D3(BJ); 11, 10, 39 and 46% in rev-vdW-DF2; 43, 42, 41 and 53% in RPBE; 4, 5, 35 and 24% in ωB97M-V.", "Energies are electronic ones, extrapolated to no smearing, with no zero-point, thermal or entropy terms and no spin–orbit coupling. They hold for this slab and coverage, and the slab's size wasn't varied for this case.", "These are differences between minima. No barrier was calculated, nor any decomposition of the ligands, and each gas is the one written molecule, though some would condense or form larger ones."], "values": [{"quantity": "energy to take up the last ligand", "definition": "[the starting surface] + NMe₃ → [the surface with 1 NMe₃ on its Mg atom]", "eV": {"r²SCAN+rVV10": -1.13, "HSE06-D3(BJ)": -1.12, "rev-vdW-DF2": -1.03, "RPBE": -0.35, "ωB97M-V": -1.21}, "agreement": "The 4 methods with dispersion agree on the sign, and span 0.18 eV, or 16% of r²SCAN+rVV10's value. RPBE, without dispersion, has the same sign as r²SCAN+rVV10."}, {"quantity": "energy for the atom to leave with its ligands", "definition": "[the surface with 1 NMe₃ on its Mg atom] → [the surface without its Mg atom and 2 Cl] + MgCl₂(NMe₃)", "eV": {"r²SCAN+rVV10": 3.1, "HSE06-D3(BJ)": 3.21, "rev-vdW-DF2": 2.82, "RPBE": 1.36, "ωB97M-V": 3.2}, "agreement": "The 4 methods with dispersion agree on the sign, and span 0.39 eV, or 13% of r²SCAN+rVV10's value. RPBE, without dispersion, has the same sign as r²SCAN+rVV10."}, {"quantity": "energy for the atom to leave as its plain halide", "definition": "[the starting surface] → [the surface without its Mg atom and 2 Cl] + MgCl₂", "eV": {"r²SCAN+rVV10": 3.39, "HSE06-D3(BJ)": 3.48, "rev-vdW-DF2": 3.07, "RPBE": 1.98, "ωB97M-V": 3.39}, "agreement": "The 4 methods with dispersion agree on the sign, and span 0.41 eV, or 12% of r²SCAN+rVV10's value. RPBE, without dispersion, has the same sign as r²SCAN+rVV10."}, {"quantity": "energy of the whole removal from this site", "definition": "[the starting surface] + NMe₃ → [the surface without its Mg atom and 2 Cl] + MgCl₂(NMe₃)", "eV": {"r²SCAN+rVV10": 1.97, "HSE06-D3(BJ)": 2.09, "rev-vdW-DF2": 1.79, "RPBE": 1.01, "ωB97M-V": 2.0}, "agreement": "The 4 methods with dispersion agree on the sign, and span 0.30 eV, or 15% of r²SCAN+rVV10's value. RPBE, without dispersion, has the same sign as r²SCAN+rVV10."}, {"quantity": "energy of the whole removal from the bulk crystal", "definition": "[one Mg atom's share of the bulk crystal] + NMe₃ → MgCl₂(NMe₃)", "eV": {"r²SCAN+rVV10": 1.29, "HSE06-D3(BJ)": 1.4, "rev-vdW-DF2": 1.14, "RPBE": 0.55, "ωB97M-V": 1.31}, "agreement": "The 4 methods with dispersion agree on the sign, and span 0.26 eV, or 20% of r²SCAN+rVV10's value. RPBE, without dispersion, has the same sign as r²SCAN+rVV10."}], "states": {"about": "All of these are r²SCAN+rVV10's, unless a key names another method. An atom's number is its place in the cell, and a bonded neighbour is any atom within about 1.3 times the sum of the covalent radii. A slab's gap and edges are those of the whole thin slab at its k-points, surface states and underside included, so they aren't the material's own. Where a molecule has no bound empty level, its LUMO is a state of its box. The dipole is the whole cell's, and is positive where its positive end is on top. Numbers differ from state to state. Positions are those of the reacting atom, its ligands and their bonded neighbours, or of the atoms around a vacancy, with the vacuum along +z.", "each": [{"state": "the starting surface", "formula": "Mg₂₄Cl₄₈", "bonded_neighbours_Å": {"Mg24": "Cl66 2.39, Cl61 2.39, Cl48 2.44, Cl58 2.56, Cl59 2.56"}, "bonds_that_tie_it_to_the_surface_Å": {"Mg24": [2.39, 2.39, 2.44, 2.56, 2.56]}, "bader_charges_e": {"Mg24": 1.74}, "gap_eV": {"r²SCAN+rVV10": 6.11, "HSE06-D3(BJ)": 6.69}, "band_edges_from_the_vacuum_eV": {"r²SCAN+rVV10": {"highest_filled": -7.84, "lowest_empty": -1.73}, "HSE06-D3(BJ)": {"highest_filled": -8.43, "lowest_empty": -1.74}}, "dipole_e_Å": 0.01, "positions_Å": "Mg24 9.83 1.74 13.87; Cl48 9.98 1.96 11.45; Cl58 9.31 4.24 13.98; Cl59 12.34 2.24 13.98; Cl61 10.53 -0.49 14.39; Cl66 7.51 1.51 14.39"}, {"state": "the surface with 1 NMe₃ on its Mg atom", "formula": "Mg₂₄C₃H₉NCl₄₈", "bonded_neighbours_Å": {"Mg24": "N73 2.27, Cl61 2.45, Cl66 2.45, Cl59 2.59, Cl58 2.59, Cl48 2.67"}, "bonds_that_tie_it_to_the_surface_Å": {"Mg24": [2.45, 2.45, 2.59, 2.59, 2.67]}, "ligands'_bonds_to_metal_atoms_Å": ["NMe₃: N73–Mg24 2.27"], "rise_from_its_starting_place_Å": 0.48, "bader_charges_e": {"Mg24": 1.74, "N73": -1.12, "sum over the ligands": 0.01}, "gap_eV": {"r²SCAN+rVV10": 5.97, "HSE06-D3(BJ)": 6.66}, "band_edges_from_the_vacuum_eV": {"r²SCAN+rVV10": {"highest_filled": -7.04, "lowest_empty": -1.07}, "HSE06-D3(BJ)": {"highest_filled": -7.73, "lowest_empty": -1.08}}, "dipole_e_Å": 0.61, "positions_Å": "Mg24 9.97 1.94 14.35; Cl48 10.00 1.99 11.68; Cl58 9.24 4.40 13.97; Cl59 12.52 2.24 13.97; Cl61 10.56 -0.43 14.39; Cl66 7.55 1.56 14.39; N73 10.33 2.49 16.52; C74 11.04 1.39 17.20; C75 9.04 2.69 17.21; C76 11.14 3.72 16.69; H77 10.47 0.47 17.12; H78 11.19 1.63 18.26; H79 12.01 1.24 16.74; H80 8.51 3.53 16.74; H81 8.43 1.80 17.12; H82 9.21 2.93 18.27; H83 11.28 3.93 17.76; H84 10.63 4.57 16.23; H85 12.11 3.60 16.22"}, {"state": "NMe₃", "formula": "C₃H₉N", "bader_charges_e": {"N1": -1.03}}, {"state": "the surface without its Mg atom and 2 Cl", "formula": "Mg₂₃Cl₄₆", "bonded_neighbours_Å": {"Cl46": "Mg20 2.39, Mg17 2.39", "Cl63": "Mg23 2.30, Mg17 2.50", "Cl57": "Mg15 2.29, Mg20 2.50", "Mg17": "Cl46 2.39, Cl63 2.50, Cl49 2.51, Cl56 2.58, Cl44 2.59, Cl32 2.61", "Mg23": "Cl63 2.30, Cl62 2.34, Cl56 2.39, Cl54 2.40", "Mg15": "Cl57 2.29, Cl59 2.34, Cl47 2.39, Cl58 2.40", "Cl56": "Mg23 2.39, Mg14 2.50, Mg17 2.58", "Mg14": "Cl44 2.46, Cl31 2.47, Cl40 2.47, Cl56 2.50, Cl41 2.53, Cl54 2.54"}, "gap_eV": {"r²SCAN+rVV10": 5.61, "HSE06-D3(BJ)": 6.21}, "dipole_e_Å": 0.23, "positions_Å": "Mg14 6.40 6.47 11.41; Mg15 13.34 -0.01 13.90; Mg17 9.42 4.27 11.63; Mg23 6.79 4.21 13.86; Cl46 9.98 1.95 11.47; Cl56 6.86 4.01 11.48; Cl57 12.39 2.07 14.11; Cl63 9.07 4.16 14.10"}, {"state": "MgCl₂(NMe₃)", "formula": "MgC₃H₉NCl₂", "bonded_neighbours_Å": {"Mg1": "N4 2.14, Cl3 2.21, Cl2 2.22"}, "bader_charges_e": {"Mg1": 1.71, "Cl2": -0.86, "Cl3": -0.86, "N4": -1.16}, "homo_lumo_gap_eV": {"r²SCAN+rVV10": 6.14, "HSE06-D3(BJ)": 6.62}, "positions_Å": "Mg1 7.95 8.24 7.10; Cl2 6.49 6.60 6.81; Cl3 9.30 9.65 6.08; N4 8.06 8.53 9.22; C5 6.70 8.85 9.71; C6 8.99 9.61 9.60; C7 8.50 7.26 9.82; H8 6.70 8.94 10.80; H9 6.37 9.79 9.27; H10 6.02 8.05 9.41; H11 9.02 9.72 10.69; H12 9.98 9.38 9.23; H13 8.66 10.55 9.14; H14 8.52 7.33 10.91; H15 9.51 7.02 9.47; H16 7.82 6.46 9.52"}, {"state": "MgCl₂", "formula": "MgCl₂", "bonded_neighbours_Å": {"Mg1": "Cl3 2.17, Cl2 2.17"}, "bader_charges_e": {"Mg1": 1.7, "Cl3": -0.85}}]}, "run_times": ["r²SCAN+rVV10 relaxation in our DFT code, with the learned potential PET-MAD choosing the steps, 4 runs (69 to 85 atoms): 32 to 51 s each on 16 vCPUs (AMD EPYC).", "r²SCAN+rVV10 single point in our DFT code, with a search for lower electronic states, 4 runs (69 to 85 atoms): 41 to 127 s each on 16 vCPUs (AMD EPYC, Intel Xeon).", "search for low forms with the learned potential PET-MAD and D3(BJ), 5 runs (69 to 85 atoms): 591 to 1,214 s each on 16 vCPUs (AMD EPYC, Intel Xeon).", "search for low forms with the learned potential PET-MAD and D3(BJ) (72 atoms): 711 s on 32 vCPUs (AMD EPYC).", "rev-vdW-DF2 single point in our DFT code, with a search for lower electronic states, 4 runs (69 to 85 atoms): 30 to 112 s each on 16 vCPUs (AMD EPYC, Intel Xeon).", "RPBE single point in our DFT code, with a search for lower electronic states, 4 runs (69 to 85 atoms): 20 to 43 s each on 16 vCPUs (AMD EPYC).", "HSE06-D3(BJ) single point in our DFT code, with a search for lower electronic states, 3 runs (69 to 72 atoms): 12 to 16 s each on one H200.", "ωB97M-V single point in our DFT code, with a search for lower electronic states, 3 runs (69 to 72 atoms): 26 to 29 s each on one H200.", "HSE06-D3(BJ) single point in our DFT code, with a search for lower electronic states (85 atoms): 203 s on 16 vCPUs (AMD EPYC).", "ωB97M-V single point in our DFT code, with a search for lower electronic states (85 atoms): 1,493 s on 16 vCPUs (Intel Xeon).", "search for a molecule's low forms with the learned potential OrbMol-v2, 3 runs (3 to 16 atoms): 8 to 24 s each on 8 vCPUs (AMD EPYC, Intel Xeon).", "r²SCAN+rVV10 relaxation of a molecule in our DFT code, with the learned potential OrbMol-v2 choosing the steps, 3 runs (3 to 16 atoms): 14 to 27 s each on 16 vCPUs (AMD EPYC).", "r²SCAN+rVV10 single point of a molecule in our DFT code, with a search for lower electronic states, 3 runs (3 to 16 atoms): 36 to 114 s each on 8 vCPUs (AMD EPYC, Intel Xeon).", "rev-vdW-DF2 single point of a molecule in our DFT code, with a search for lower electronic states, 3 runs (3 to 16 atoms): 22 to 96 s each on 8 vCPUs (AMD EPYC, Intel Xeon).", "RPBE single point of a molecule in our DFT code, with a search for lower electronic states, 3 runs (3 to 16 atoms): 11 to 60 s each on 8 vCPUs (AMD EPYC, Intel Xeon).", "HSE06-D3(BJ) single point of a molecule in our DFT code, with a search for lower electronic states, 2 runs (3 to 13 atoms): 25 to 30 s each on 8 vCPUs (AMD EPYC).", "ωB97M-V single point of a molecule in our DFT code, with a search for lower electronic states, 2 runs (3 to 13 atoms): 52 to 89 s each on 8 vCPUs (AMD EPYC).", "HSE06-D3(BJ) single point of a molecule in our DFT code, with a search for lower electronic states (16 atoms): 154 s on 16 vCPUs (Intel Xeon).", "ωB97M-V single point of a molecule in our DFT code, with a search for lower electronic states (16 atoms): 611 s on 16 vCPUs (Intel Xeon).", "r²SCAN+rVV10 single point of the bulk crystal in our DFT code, with a search for lower electronic states (3 atoms): 4 s on 16 vCPUs (AMD EPYC).", "rev-vdW-DF2 single point of the bulk crystal in our DFT code, with a search for lower electronic states (3 atoms): 4 s on 16 vCPUs (AMD EPYC).", "RPBE single point of the bulk crystal in our DFT code, with a search for lower electronic states (3 atoms): 4 s on 16 vCPUs (AMD EPYC).", "HSE06-D3(BJ) single point of the bulk crystal in our DFT code, with a search for lower electronic states (3 atoms): 69 s on 16 vCPUs (AMD EPYC).", "ωB97M-V single point of the bulk crystal in our DFT code, with a search for lower electronic states (3 atoms): 16 s on one H200."]}